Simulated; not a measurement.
{"formula": "Pb4TiO6", "space_group": "Cc", "property": "dielectric response", "method": {"name": "r²SCAN perturbation theory, at 0 K", "program": "dft", "known_error": "In our tests of r²SCAN on salts of Pb or Bi, without spin–orbit coupling, the static permittivity was typically 17% from the measured one and up to 68% (12 crystals), and no electronic permittivity under 10 was compared with a measurement."}, "notes": ["r²SCAN can greatly overstate the polar distortion of a salt of Pb or Bi, and the frequencies and the static permittivity may then be well off.", "The indices and the reflectance, at normal incidence, hold well below the gap and above the vibrations, and the polarisability is by Clausius and Mossotti's relation. A single permittivity is a mean over directions, and the single index and the reflectance follow from the mean electronic permittivity. The principal indices are listed lowest first, and the birefringence is their spread.", "Tensors have x along a and y in the plane of a and b, and a Born tensor is that of the atom at its site's listed position, with a row for each direction of the field. An element's sites are numbered in the structure's order.", "The listed frequencies are harmonic, at Γ and transverse, with each degenerate set given once. Stability away from Γ wasn't calculated.", "The static permittivity is for a cell that keeps its shape, so it leaves out any part from a piezoelectric strain.", "The remaining notes are on the crystal's structure and ground state.", "The gap in r²SCAN is typically 20 to 30% too narrow, by our tests.", "With spin–orbit coupling a gap in r²SCAN is usually too narrow, so it needn't be nearer the real one than the gap without."], "structure": {"cell": {"a": 10.352, "b": 6.682, "c": 12.624, "beta": 106.59}, "sites": [["Pb", "4a", 0, 0.1479, 0], ["Pb", "4a", 0.0874, 0.3213, 0.3083], ["Pb", "4a", 0.2332, 0.2401, 0.6434], ["Pb", "4a", 0.3548, 0.1633, 0.9696], ["Ti", "4a", 0.3621, 0.2651, 0.2277], ["O", "4a", 0.0042, 0.3694, 0.8143], ["O", "4a", 0.073, 0.2791, 0.4838], ["O", "4a", 0.2187, 0.1066, 0.1679], ["O", "4a", 0.3084, 0.4192, 0.329], ["O", "4a", 0.3952, 0.4001, 0.1093], ["O", "4a", 0.3936, 0.1208, 0.5697]], "relaxed_in": "r²SCAN", "starting_structure": "a calculated one from the Alexandria database"}, "values": {"static_permittivity": 22.6, "electronic_permittivity": 5.09, "ionic_permittivity": 17.5, "refractive_index": 2.26, "principal_refractive_indices": [2.191, 2.277, 2.298], "birefringence": 0.107, "reflectance_below_the_gap": 0.149, "electronic_polarisability_Å3_per_formula_unit": 28.8, "static_permittivity_tensor": [[16.7, 0, -0.8], [0, 22.3, 0], [-0.8, 0, 28.9]], "electronic_permittivity_tensor": [[5.22, 0, 0.04], [0, 4.8, 0], [0.04, 0, 5.25]], "born_charges_e": [{"site": "Pb1", "mean": 3.22, "tensor": [[2.82, -0.58, 0.31], [-0.44, 3.22, -0.32], [0.22, -0.16, 3.61]]}, {"site": "Pb2", "mean": 2.96, "tensor": [[3.39, -0.48, -0.68], [-0.51, 2.49, -0.12], [-0.61, -0.2, 3.0]]}, {"site": "Pb3", "mean": 2.81, "tensor": [[2.82, -0.27, 0.56], [-0.13, 3.08, -0.02], [0.1, -0.09, 2.52]]}, {"site": "Pb4", "mean": 2.68, "tensor": [[2.57, 0.23, -0.18], [0.3, 3.21, -0.15], [-0.14, -0.06, 2.27]]}, {"site": "Ti", "mean": 3.76, "tensor": [[3.54, -0.01, -0.39], [-0.12, 3.22, -0.33], [0.12, -0.19, 4.52]]}, {"site": "O1", "mean": -2.47, "tensor": [[-2.23, -1.51, -0.47], [-1.18, -2.87, -0.29], [-0.87, -0.74, -2.29]]}, {"site": "O2", "mean": -2.65, "tensor": [[-3.03, 0.17, -0.76], [0.29, -1.49, 0.68], [-0.06, 0.39, -3.43]]}, {"site": "O3", "mean": -2.51, "tensor": [[-2.56, -0.5, -0.84], [-0.37, -2.85, -0.63], [-0.83, -1.09, -2.12]]}, {"site": "O4", "mean": -2.63, "tensor": [[-3.12, 0.32, 0.18], [0.52, -1.97, -0.57], [0.17, -0.76, -2.79]]}, {"site": "O5", "mean": -2.64, "tensor": [[-1.77, -0.48, 1.37], [-0.54, -2.88, 0.35], [1.24, 0.51, -3.26]]}, {"site": "O6", "mean": -2.53, "tensor": [[-2.43, -0.23, 0.89], [-0.54, -3.15, -0.49], [0.66, -0.42, -2.02]]}], "infrared_active_frequencies_cm-1": [21, 26, 39, 39, 42, 45, 54, 54, 56, 61, 67, 67, 71, 73, 77, 85, 87, 92, 108, 112, 115, 115, 121, 128, 137, 145, 149, 164, 167, 177, 180, 204, 212, 228, 233, 250, 253, 270, 275, 294, 301, 313, 316, 322, 326, 346, 353, 368, 372, 415, 420, 440, 440, 462, 500, 607, 618, 624, 629, 668, 719, 744, 747], "permittivity_that_each_adds": [2.38, 0.31, 0.57, 1.72, 0.18, 0.47, 0.46, 0.21, 0.0, 0.05, 0.0, 0.66, 0.0, 0.56, 0.4, 1.67, 0.24, 0.95, 0.1, 0.05, 0.01, 0.07, 0.18, 0.88, 0.02, 0.05, 0.12, 0.27, 0.0, 0.75, 0.05, 0.17, 0.11, 0.34, 0.03, 0.0, 0.12, 0.19, 0.03, 0.2, 0.53, 0.04, 0.02, 0.0, 0.03, 0.56, 0.06, 0.12, 0.07, 0.02, 0.06, 0.27, 0.05, 0.28, 0.01, 0.31, 0.04, 0.12, 0.08, 0.24, 0.0, 0.0, 0.05], "other_optical_frequencies_cm-1": [], "highest_polar_longitudinal_frequency_cm-1": 767}, "ground_state": {"method": "r²SCAN", "program": "dft", "energy_above_hull_meV_per_atom": 101, "magnetic_order": "none"}, "notes_on_the_results": {"notes": ["Of the 17.5 that the ions add to the mean permittivity, 2.38 comes from the vibration at 21 cm⁻¹ (kinetic energy 92% Pb), 1.72 from that at 39 cm⁻¹ (88% Pb) and 1.67 from that at 85 cm⁻¹ (72% Pb and 22% O). The polar vibrations' mean frequency, weighted by what each adds and taken over inverse squares, is 45 cm⁻¹.", "The lowest optical vibration's kinetic energy is 92% Pb, and the highest one's 93% O."]}, "run_times": {"this_property": ["r²SCAN DFPT Γ-point phonons, permittivity and Born charges with their ground state (22 atoms, 42 k-points, further k-points of its own for the field's response): 2.2 min on 16 vCPUs (AMD EPYC)."]}}